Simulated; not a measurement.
{"formula": "Ho2NiB4O10", "space_group": "P2_1/c", "property": "infrared spectrum", "method": {"name": "r²SCAN+U (U = 2.4 eV on Ni), from the harmonic vibrations at Γ and the Born charges, with those charges from Berry phases, and with the electronic permittivity in HSE06", "program": "our DFT code", "known_error": "In our tests of r²SCAN on 200 measured infrared and Raman lines of 41 crystals, half of the frequencies were within 1.6% and nine in ten within 7%, soft ones worst, but no intensity was compared with a measurement; none of those tests used our PAW files with 4f in the core or was on a magnet."}, "notes": ["In our tests HSE06's electronic permittivity was 5% below the measured one in MnO, and 7 to 25% below PBEsol+U's in four oxides.", "By symmetry, the optical modes are 24Ag + 24Bg, seen in Raman spectra alone; and 26Au + 25Bu, seen in infrared spectra alone.", "Only a few kinds of bond are examined in naming a mode's motion, so it may also stretch others.", "The lines are at their harmonic, transverse frequencies. Stability away from Γ wasn't calculated. Intensities are areas, averaged over directions and for a mole of the formula as it's written. A relative one has the largest as 100, and is null where symmetry forbids the line. Brackets give the direction of the field that is absorbed. Only the main shares of the kinetic energy are given.", "The remaining notes are on the crystal's structure and ground state.", "Ho is calculated as trivalent, with its 4f electrons held in the core, so their moment and levels are left out. Its PAW file is pslibrary's, regenerated with an added f projector that was set by agreement with VASP.", "In our tests on oxides of divalent Mn or Ni, the gap in r²SCAN with a U was mostly too narrow, by up to 1.8 eV.", "r²SCAN+U can choose the wrong magnetic order, or give one to a crystal that really has none."], "caution": "The crystal's structure or ground state is in some doubt; see the notes after the results.", "values": {"infrared_active_lines": 51, "strongest_line_cm-1": 1146, "its_intensity_km_per_mol": 4163, "total_intensity_km_per_mol": 15471, "highest_polar_longitudinal_frequency_cm-1": 1327, "lines": [{"frequency_cm-1": 105, "symmetry": "Ag", "relative_intensity": null, "raman_active": true, "kinetic_energy": "Ho 95%"}, {"frequency_cm-1": 111, "symmetry": "Au (∥ b)", "relative_intensity": 0, "raman_active": false, "kinetic_energy": "Ho 89%"}, {"frequency_cm-1": 112, "symmetry": "Bg", "relative_intensity": null, "raman_active": true, "kinetic_energy": "Ho 97%"}, {"frequency_cm-1": 120, "symmetry": "Ag", "relative_intensity": null, "raman_active": true, "kinetic_energy": "Ho 96%"}, {"frequency_cm-1": 124, "symmetry": "Au (∥ b)", "relative_intensity": 0, "raman_active": false, "kinetic_energy": "Ho 90%"}, {"frequency_cm-1": 125, "symmetry": "Bu (⊥ b)", "relative_intensity": 0, "raman_active": false, "kinetic_energy": "Ho 66%, Ni 18%"}, {"frequency_cm-1": 162, "symmetry": "Bg", "relative_intensity": null, "raman_active": true, "kinetic_energy": "Ho 98%"}, {"frequency_cm-1": 165, "symmetry": "Ag", "relative_intensity": null, "raman_active": true, "kinetic_energy": "Ho 91%"}, {"frequency_cm-1": 174, "symmetry": "Bu (⊥ b)", "relative_intensity": 2, "raman_active": false, "kinetic_energy": "Ni 44%, Ho 31%, O 21%"}, {"frequency_cm-1": 181, "symmetry": "Bg", "relative_intensity": null, "raman_active": true, "kinetic_energy": "Ho 93%"}, {"frequency_cm-1": 183, "symmetry": "Au (∥ b)", "relative_intensity": 0, "raman_active": false, "kinetic_energy": "Ni 72%, O 20%"}, {"frequency_cm-1": 187, "symmetry": "Bu (⊥ b)", "relative_intensity": 1, "raman_active": false, "kinetic_energy": "Ni 68%, Ho 22%"}, {"frequency_cm-1": 195, "symmetry": "Au (∥ b)", "relative_intensity": 3, "raman_active": false, "kinetic_energy": "Ni 43%, Ho 38%, O 15%"}, {"frequency_cm-1": 219, "symmetry": "Bu (⊥ b)", "relative_intensity": 4, "raman_active": false, "kinetic_energy": "Ho 49%, O 25%, Ni 22%"}, {"frequency_cm-1": 221, "symmetry": "Au (∥ b)", "relative_intensity": 2, "raman_active": false, "kinetic_energy": "Ni 63%, O 26%"}, {"frequency_cm-1": 240, "symmetry": "Au (∥ b)", "relative_intensity": 7, "raman_active": false, "kinetic_energy": "O 51%, Ni 34%"}, {"frequency_cm-1": 245, "symmetry": "Ag", "relative_intensity": null, "raman_active": true, "kinetic_energy": "O 77%, B 15%"}, {"frequency_cm-1": 261, "symmetry": "Bu (⊥ b)", "relative_intensity": 5, "raman_active": false, "kinetic_energy": "O 84%"}, {"frequency_cm-1": 265, "symmetry": "Ag", "relative_intensity": null, "raman_active": true, "kinetic_energy": "O 88%"}, {"frequency_cm-1": 267, "symmetry": "Bg", "relative_intensity": null, "raman_active": true, "kinetic_energy": "O 93%"}, {"frequency_cm-1": 283, "symmetry": "Bu (⊥ b)", "relative_intensity": 2, "raman_active": false, "kinetic_energy": "O 49%, Ni 41%"}, {"frequency_cm-1": 288, "symmetry": "Au (∥ b)", "relative_intensity": 2, "raman_active": false, "kinetic_energy": "O 78%"}, {"frequency_cm-1": 292, "symmetry": "Bg", "relative_intensity": null, "raman_active": true, "kinetic_energy": "O 89%"}, {"frequency_cm-1": 301, "symmetry": "Bu (⊥ b)", "relative_intensity": 12, "raman_active": false, "kinetic_energy": "O 62%, Ni 21%"}, {"frequency_cm-1": 324, "symmetry": "Bg", "relative_intensity": null, "raman_active": true, "kinetic_energy": "O 90%"}, {"frequency_cm-1": 332, "symmetry": "Ag", "relative_intensity": null, "raman_active": true, "kinetic_energy": "O 87%"}, {"frequency_cm-1": 336, "symmetry": "Bu (⊥ b)", "relative_intensity": 7, "raman_active": false, "kinetic_energy": "O 51%, Ni 43%"}, {"frequency_cm-1": 343, "symmetry": "Ag", "relative_intensity": null, "raman_active": true, "kinetic_energy": "O 81%, B 17%"}, {"frequency_cm-1": 343, "symmetry": "Au (∥ b)", "relative_intensity": 0, "raman_active": false, "kinetic_energy": "O 76%, Ni 19%"}, {"frequency_cm-1": 367, "symmetry": "Bg", "relative_intensity": null, "raman_active": true, "kinetic_energy": "O 87%"}, {"frequency_cm-1": 374, "symmetry": "Ag", "relative_intensity": null, "raman_active": true, "kinetic_energy": "O 91%"}, {"frequency_cm-1": 380, "symmetry": "Au (∥ b)", "relative_intensity": 0, "raman_active": false, "kinetic_energy": "O 88%"}, {"frequency_cm-1": 386, "symmetry": "Bu (⊥ b)", "relative_intensity": 3, "raman_active": false, "kinetic_energy": "O 83%"}, {"frequency_cm-1": 404, "symmetry": "Au (∥ b)", "relative_intensity": 1, "raman_active": false, "kinetic_energy": "O 81%"}, {"frequency_cm-1": 405, "symmetry": "Bg", "relative_intensity": null, "raman_active": true, "kinetic_energy": "O 83%, B 16%"}, {"frequency_cm-1": 413, "symmetry": "Ag", "relative_intensity": null, "raman_active": true, "kinetic_energy": "O 91%"}, {"frequency_cm-1": 416, "symmetry": "Au (∥ b)", "relative_intensity": 0, "raman_active": false, "kinetic_energy": "O 75%"}, {"frequency_cm-1": 419, "symmetry": "Bg", "relative_intensity": null, "raman_active": true, "kinetic_energy": "O 85%"}, {"frequency_cm-1": 434, "symmetry": "Ag", "relative_intensity": null, "raman_active": true, "kinetic_energy": "O 92%"}, {"frequency_cm-1": 435, "symmetry": "Bu (⊥ b)", "relative_intensity": 0, "raman_active": false, "kinetic_energy": "O 98%"}, {"frequency_cm-1": 460, "symmetry": "Bg", "relative_intensity": null, "raman_active": true, "kinetic_energy": "O 78%, B 22%"}, {"frequency_cm-1": 468, "symmetry": "Bg", "relative_intensity": null, "raman_active": true, "kinetic_energy": "O 90%"}, {"frequency_cm-1": 470, "symmetry": "Ag", "relative_intensity": null, "raman_active": true, "kinetic_energy": "O 85%, B 15%"}, {"frequency_cm-1": 471, "symmetry": "Au (∥ b)", "relative_intensity": 0, "raman_active": false, "kinetic_energy": "O 81%, B 16%"}, {"frequency_cm-1": 478, "symmetry": "Bu (⊥ b)", "relative_intensity": 0, "raman_active": false, "kinetic_energy": "O 90%"}, {"frequency_cm-1": 486, "symmetry": "Au (∥ b)", "relative_intensity": 0, "raman_active": false, "kinetic_energy": "O 88%"}, {"frequency_cm-1": 503, "symmetry": "Ag", "relative_intensity": null, "raman_active": true, "kinetic_energy": "O 97%"}, {"frequency_cm-1": 505, "symmetry": "Bu (⊥ b)", "relative_intensity": 4, "raman_active": false, "kinetic_energy": "O 85%"}, {"frequency_cm-1": 517, "symmetry": "Bg", "relative_intensity": null, "raman_active": true, "kinetic_energy": "O 94%"}, {"frequency_cm-1": 519, "symmetry": "Au (∥ b)", "relative_intensity": 0, "raman_active": false, "kinetic_energy": "O 87%"}, {"frequency_cm-1": 576, "symmetry": "Bu (⊥ b)", "relative_intensity": 0, "raman_active": false, "kinetic_energy": "O 80%, B 19%"}, {"frequency_cm-1": 577, "symmetry": "Bg", "relative_intensity": null, "raman_active": true, "kinetic_energy": "O 69%, B 31%"}, {"frequency_cm-1": 581, "symmetry": "Ag", "relative_intensity": null, "raman_active": true, "kinetic_energy": "O 86%"}, {"frequency_cm-1": 588, "symmetry": "Au (∥ b)", "relative_intensity": 4, "raman_active": false, "kinetic_energy": "O 90%"}, {"frequency_cm-1": 598, "symmetry": "Bu (⊥ b)", "relative_intensity": 1, "raman_active": false, "kinetic_energy": "O 89%"}, {"frequency_cm-1": 624, "symmetry": "Ag", "relative_intensity": null, "raman_active": true, "kinetic_energy": "O 92%"}, {"frequency_cm-1": 629, "symmetry": "Bu (⊥ b)", "relative_intensity": 0, "raman_active": false, "kinetic_energy": "O 89%"}, {"frequency_cm-1": 631, "symmetry": "Bg", "relative_intensity": null, "raman_active": true, "kinetic_energy": "O 96%"}, {"frequency_cm-1": 644, "symmetry": "Au (∥ b)", "relative_intensity": 0, "raman_active": false, "kinetic_energy": "O 93%"}, {"frequency_cm-1": 647, "symmetry": "Bu (⊥ b)", "relative_intensity": 11, "raman_active": false, "kinetic_energy": "O 87%"}, {"frequency_cm-1": 647, "symmetry": "Ag", "relative_intensity": null, "raman_active": true, "kinetic_energy": "O 76%, B 24%"}, {"frequency_cm-1": 669, "symmetry": "Bu (⊥ b)", "relative_intensity": 4, "raman_active": false, "kinetic_energy": "O 70%, B 29%"}, {"frequency_cm-1": 673, "symmetry": "Au (∥ b)", "relative_intensity": 0, "raman_active": false, "kinetic_energy": "O 84%, B 15%"}, {"frequency_cm-1": 674, "symmetry": "Bg", "relative_intensity": null, "raman_active": true, "kinetic_energy": "O 80%, B 19%"}, {"frequency_cm-1": 713, "symmetry": "Ag", "relative_intensity": null, "raman_active": true, "kinetic_energy": "O 87%"}, {"frequency_cm-1": 725, "symmetry": "Bg", "relative_intensity": null, "raman_active": true, "kinetic_energy": "O 75%, B 25%"}, {"frequency_cm-1": 725, "symmetry": "Au (∥ b)", "relative_intensity": 0, "raman_active": false, "kinetic_energy": "O 81%, B 19%"}, {"frequency_cm-1": 727, "symmetry": "Ag", "relative_intensity": null, "raman_active": true, "kinetic_energy": "B 53%, O 47%", "motion": "stretches B–O"}, {"frequency_cm-1": 729, "symmetry": "Bg", "relative_intensity": null, "raman_active": true, "kinetic_energy": "O 59%, B 41%", "motion": "stretches B–O"}, {"frequency_cm-1": 746, "symmetry": "Au (∥ b)", "relative_intensity": 63, "raman_active": false, "kinetic_energy": "B 64%, O 36%", "motion": "stretches B–O"}, {"frequency_cm-1": 749, "symmetry": "Bu (⊥ b)", "relative_intensity": 77, "raman_active": false, "kinetic_energy": "B 59%, O 41%", "motion": "stretches B–O"}, {"frequency_cm-1": 752, "symmetry": "Ag", "relative_intensity": null, "raman_active": true, "kinetic_energy": "B 61%, O 39%", "motion": "stretches B–O"}, {"frequency_cm-1": 772, "symmetry": "Bg", "relative_intensity": null, "raman_active": true, "kinetic_energy": "O 87%"}, {"frequency_cm-1": 780, "symmetry": "Au (∥ b)", "relative_intensity": 2, "raman_active": false, "kinetic_energy": "O 88%"}, {"frequency_cm-1": 789, "symmetry": "Bu (⊥ b)", "relative_intensity": 0, "raman_active": false, "kinetic_energy": "O 69%, B 31%"}, {"frequency_cm-1": 796, "symmetry": "Ag", "relative_intensity": null, "raman_active": true, "kinetic_energy": "O 83%, B 17%"}, {"frequency_cm-1": 805, "symmetry": "Au (∥ b)", "relative_intensity": 0, "raman_active": false, "kinetic_energy": "O 68%, B 32%"}, {"frequency_cm-1": 808, "symmetry": "Bg", "relative_intensity": null, "raman_active": true, "kinetic_energy": "O 75%, B 25%"}, {"frequency_cm-1": 820, "symmetry": "Bu (⊥ b)", "relative_intensity": 5, "raman_active": false, "kinetic_energy": "O 64%, B 36%", "motion": "stretches B–O"}, {"frequency_cm-1": 877, "symmetry": "Au (∥ b)", "relative_intensity": 4, "raman_active": false, "kinetic_energy": "B 80%, O 19%", "motion": "stretches B–O"}, {"frequency_cm-1": 887, "symmetry": "Bu (⊥ b)", "relative_intensity": 0, "raman_active": false, "kinetic_energy": "O 77%, B 22%", "motion": "stretches B–O"}, {"frequency_cm-1": 904, "symmetry": "Ag", "relative_intensity": null, "raman_active": true, "kinetic_energy": "B 78%, O 21%", "motion": "stretches B–O"}, {"frequency_cm-1": 919, "symmetry": "Au (∥ b)", "relative_intensity": 17, "raman_active": false, "kinetic_energy": "B 62%, O 38%", "motion": "stretches B–O"}, {"frequency_cm-1": 925, "symmetry": "Bg", "relative_intensity": null, "raman_active": true, "kinetic_energy": "B 78%, O 22%", "motion": "stretches B–O"}, {"frequency_cm-1": 929, "symmetry": "Bu (⊥ b)", "relative_intensity": 9, "raman_active": false, "kinetic_energy": "B 68%, O 31%", "motion": "stretches B–O"}, {"frequency_cm-1": 933, "symmetry": "Ag", "relative_intensity": null, "raman_active": true, "kinetic_energy": "O 97%", "motion": "stretches B–O"}, {"frequency_cm-1": 957, "symmetry": "Bu (⊥ b)", "relative_intensity": 2, "raman_active": false, "kinetic_energy": "B 78%, O 22%", "motion": "stretches B–O"}, {"frequency_cm-1": 972, "symmetry": "Ag", "relative_intensity": null, "raman_active": true, "kinetic_energy": "B 86%", "motion": "stretches B–O"}, {"frequency_cm-1": 989, "symmetry": "Bg", "relative_intensity": null, "raman_active": true, "kinetic_energy": "B 55%, O 44%", "motion": "stretches B–O"}, {"frequency_cm-1": 998, "symmetry": "Au (∥ b)", "relative_intensity": 0, "raman_active": false, "kinetic_energy": "B 57%, O 43%", "motion": "stretches B–O"}, {"frequency_cm-1": 1003, "symmetry": "Bg", "relative_intensity": null, "raman_active": true, "kinetic_energy": "B 63%, O 36%", "motion": "stretches B–O"}, {"frequency_cm-1": 1061, "symmetry": "Ag", "relative_intensity": null, "raman_active": true, "kinetic_energy": "B 70%, O 30%", "motion": "stretches B–O"}, {"frequency_cm-1": 1062, "symmetry": "Bu (⊥ b)", "relative_intensity": 2, "raman_active": false, "kinetic_energy": "B 64%, O 36%", "motion": "stretches B–O"}, {"frequency_cm-1": 1082, "symmetry": "Au (∥ b)", "relative_intensity": 7, "raman_active": false, "kinetic_energy": "B 67%, O 32%", "motion": "stretches B–O"}, {"frequency_cm-1": 1098, "symmetry": "Bg", "relative_intensity": null, "raman_active": true, "kinetic_energy": "B 72%, O 28%", "motion": "stretches B–O"}, {"frequency_cm-1": 1105, "symmetry": "Au (∥ b)", "relative_intensity": 0, "raman_active": false, "kinetic_energy": "B 73%, O 27%", "motion": "stretches B–O"}, {"frequency_cm-1": 1114, "symmetry": "Bg", "relative_intensity": null, "raman_active": true, "kinetic_energy": "B 69%, O 31%", "motion": "stretches B–O"}, {"frequency_cm-1": 1125, "symmetry": "Ag", "relative_intensity": null, "raman_active": true, "kinetic_energy": "B 74%, O 26%", "motion": "stretches B–O"}, {"frequency_cm-1": 1146, "symmetry": "Bu (⊥ b)", "relative_intensity": 100, "raman_active": false, "kinetic_energy": "B 79%, O 21%", "motion": "stretches B–O"}]}, "structure": {"cell": {"a": 4.499, "b": 7.205, "c": 9.343, "beta": 91.28}, "sites": [["Ho", "4e", 0.0039, 0.1014, 0.6654], ["Ni", "2a", 0, 0, 0], ["B", "4e", 0.4633, 0.0961, 0.161], ["B", "4e", 0.472, 0.7349, 0.0849], ["O", "4e", 0.2231, 0.5965, 0.3334], ["O", "4e", 0.2502, 0.6079, 0.0392], ["O", "4e", 0.3217, 0.5925, 0.6427], ["O", "4e", 0.3259, 0.1702, 0.295], ["O", "4e", 0.3319, 0.2068, 0.0373]], "relaxed_in": "r²SCAN+U (U = 2.4 eV on Ni)", "starting_structure": "a measured one from the Crystallography Open Database"}, "ground_state": {"method": "r²SCAN+U", "program": "our DFT code", "energy_above_hull_meV_per_atom": 0, "magnetic_order_without_4f_moments": "ferromagnetic", "kind_of_order_is_decided_in_this_method": false}, "notes_on_the_results": {"notes": ["The Born charges, as means over directions and each element's atoms, are 3.78 for Ho, 1.94 for Ni, 2.57 for B and −1.98 for O. A line's dipole needn't follow from the mean Born charges, since their principal values run from 1.49 to 2.42 for Ni and from −2.92 to −1.23 for O.", "The remaining notes are on the crystal's structure and ground state.", "The magnetic order is undecided, since the lowest states are too close to rank with confidence.", "The gap depends on the order: in r²SCAN+U and on the same k-points, another state, with opposed spins and no net moment, has a gap that is 0.09 eV wider."]}, "run_times": {"this_property": ["Our DFT code, r²SCAN+U finite-difference Γ-point phonons with their ground state (34 atoms, 36 k-points, spin-polarised): 27 min on 16 vCPUs (AMD EPYC).", "Our DFT code, r²SCAN+U single point with Berry-phase polarisation, 52 runs (34 atoms, 60 k-points, spin-polarised): 20 to 80 s each on 16 vCPUs, summing to 38 min.", "Our DFT code, HSE06 single point (34 atoms, 8 k-points, spin-polarised): 2.2 min on 16 vCPUs (AMD EPYC).", "Our DFT code, HSE06 DFPT permittivity and Born charges with their ground state (34 atoms, 8 k-points, spin-polarised): 13 min on 16 vCPUs (AMD EPYC).", "Together these used 21 vCPU-hours."]}}